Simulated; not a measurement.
{"formula": "RbNaAgH3", "space_group": "P2_1/m", "property": "spin–orbit splittings at the band edges", "method": {"name": "r²SCAN with spin–orbit coupling", "program": "dft", "known_error": "In our tests on 11 semiconductors with no atom heavier than tellurium, r²SCAN's split-off energies were typically 5% under the measured ones (in Carrier and Wei, arXiv:cond-mat/0403409), while its gaps are usually too narrow, and its spin splittings have had only one test against measurement (Sakano et al., arXiv:1205.3005)."}, "notes": ["The bands, and so the gap, were made self-consistent with spin–orbit coupling, with no atom moved.", "The crystal has an inversion, which with time reversal keeps every level twofold, so no band's spins are split.", "Coordinates of k are in the reciprocal axes of the conventional cell.", "The remaining notes are on the crystal's structure and ground state.", "The gap in r²SCAN is typically 20 to 30% too narrow, by our tests."], "caution": "The crystal's structure or ground state is in some doubt; see the notes after the results.", "structure": {"cell": {"a": 8.215, "b": 3.645, "c": 8.093, "beta": 106.89}, "sites": [["Rb", "2e", 0.22, 0.25, 0.2286], ["Na", "2e", 0.6405, 0.25, 0.1461], ["Ag", "2e", 0.0724, 0.25, 0.6302], ["H", "2e", 0.1316, 0.25, 0.8556], ["H", "2e", 0.5434, 0.25, 0.8445], ["H", "2e", 0.8539, 0.25, 0.4592]], "relaxed_in": "r²SCAN", "starting_structure": "a calculated one from the Alexandria database"}, "values": {"r²SCAN_gap_without_the_coupling_eV": 2.82, "r²SCAN_gap_with_the_coupling_eV": 2.8, "valence_top_at": "near k = (0, 0.27, 0)", "conduction_bottom_at": "near k = (0.23, 0.38, −0.56)", "valence_spin_splitting_meV": 0, "valence_spin_splitting_coefficient_α_eV_Å": 0, "conduction_spin_splitting_meV": 0, "conduction_spin_splitting_coefficient_α_eV_Å": 0}, "ground_state": {"method": "r²SCAN", "program": "dft", "energy_above_hull_meV_per_atom": 63, "magnetic_order": "none"}, "notes_on_the_results": {"notes": ["Without the coupling, neither edge is a threefold level that lies clear of the other bands, so no split-off energy is given.", "The remaining notes are on the crystal's structure and ground state.", "Started from a learned potential's guess instead, DFT relaxes the crystal into another form, with space group P2_1/m and 19.04 Å³ per atom, which is 8 meV per atom lower, and which the energy above the hull doesn't count."]}, "run_times": {"this_property": ["r²SCAN+SOC single point with band energies (12 atoms, 40 k-points, with a search for the band edges over many further k-points): 23 s on 16 vCPUs (Intel Xeon)."]}}